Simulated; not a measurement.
{"formula": "TiTaB", "space_group": "Cmcm", "property": "optical response and colour of a metal", "method": {"name": "r²SCAN", "program": "dft", "known_error": "In our tests on 21 metals, its reflectance near 633 nm missed the measured one by 4 percentage points in the median, but by 19 to 28 in copper, TiN and AuAl₂, and in an earlier test by 38 in VN."}, "notes": ["The spectrum is that of independent particles, without local fields or spin–orbit coupling. The free electrons' damping isn't calculated, but taken as 0.1 eV. The transitions between bands are smeared by 0.1 eV, and their lifetimes, which would smooth peaks and dips, are left out.", "A reflectance is a flat surface's at normal incidence, and the colour is that of its mirror reflection in daylight. They and ε are means over polarisations. The film is free-standing and has that mean ε, and the sunlight is AM1.5G. The sphere is far smaller than the wavelength, and a value for a range is a mean over photon energy. The dip is the lowest clear local minimum from 390 to 750 nm, and its place is only rough.", "These are the figures of the magnetic order that is given, and can change much with that order. The plasma energy and colour can be far off if the moments are false.", "The lowest plasmon is taken as the first energy at which ε₁ rises through zero with an ε₂ under 2, or under 5 if that zero is sharp. The strongest peak of energy loss can lie far higher. Over 8 eV ε₁ often grazes zero, so the plasmon can be many eV wide, and another zero could have counted. Its energy hasn't been tested against measurement.", "The remaining notes are on the crystal's structure and ground state.", "r²SCAN can give a metal moments that are too large, or that the real one lacks, and can choose the wrong order."], "caution": "The crystal's structure or ground state is in some doubt; see the notes after the results.", "structure": {"cell": {"a": 3.272, "b": 15.566, "c": 3.133}, "sites": [["Ti", "4c", 0, 0.1963, 0.25], ["Ta", "4c", 0, 0.4168, 0.25], ["B", "4c", 0, 0.0324, 0.25]], "relaxed_in": "r²SCAN", "starting_structure": "a calculated one from the Alexandria database"}, "values": {"unscreened_plasma_energy_of_free_electrons_eV": 4.3, "least_unscreened_plasma_energy_over_polarisations_eV": 3.09, "polarisation_of_plasmon_and_onset": "along c", "lowest_plasmon_eV": 20.96, "interband_onset_eV": null, "reflectance_percent": {"450 nm": 45, "550 nm": 47, "633 nm": 48, "650 nm": 48}, "permittivity_at_633_nm": {"ε1": 7.1, "ε2": 18}, "dip_in_reflectance": {"wavelength_nm": 440, "reflectance_percent": 45}, "interband_ε2": {"0.5 eV": 31, "0.75 eV": 29, "1 eV": 25, "1.25 eV": 20, "1.5 eV": 18, "2 eV": 18, "3 eV": 16, "5 eV": 11}, "colour_CIELAB": {"L*": 74, "a*": 1, "b*": 2, "C*": 2}, "sunlight_absorbed_by_an_opaque_piece_percent": 48, "daylight_through_a_10_nm_film_percent": 26, "width_of_hyperbolic_range_eV": 0.0, "absorption_of_a_small_sphere_in_water_um2_per_um3": {"400 to 700 nm": 12, "700 to 1350 nm": 5.8}, "mean_interband_ε2_from_800_to_2500_nm": 24}, "ground_state": {"method": "r²SCAN", "program": "dft", "energy_above_hull_meV_per_atom": 67, "magnetic_order": "ferromagnetic", "kind_of_order_is_decided_in_this_method": false}, "notes_on_the_results": {"notes": ["The free electrons' plasma energy is 4.30 eV (4.2 along a, 3.1 along b and 5.4 along c). The plasmon is given for light polarised along c, where the crystal conducts best. That polarisation's ε₁ first rises through zero at 1.82 eV, but with an ε₂ of 17 that is too damped to count as a plasmon. The lowest zero that is sharp, or has little loss, is the plasmon at 20.96 eV.", "For light polarised along c, the ε₂ of the transitions between bands is already over 1 at 0.3 eV, the lowest energy that is looked at, so no onset is given. A clear window, in which it stays under 1 just above the plasmon, is looked for only where the plasmon lies under 5 eV.", "At 633 nm, depending on the polarisation, it reflects 47% along a, 47% along b and 50% along c, a contrast of 3 points.", "The absorption of a small sphere of it in water has no strong, clear peak between 0.5 and 5 eV, but rises to 48 μm² per μm³ by 5 eV. The sphere's plasmon needs ε₁ near −3.5 and a small ε₂.", "From 0.79 eV to 1.82 eV, ε₁ is negative for one polarisation and positive for another, and that is the widest of several such stretches. But to count as hyperbolic it has to be larger in size than ε₂ in both, and no such range is 0.05 eV wide. Within that stretch it comes nearest at 1.11 eV, where ε is −0.31 + 26i along a, 7.2 + 19i along b and −9.5 + 26i along c.", "The remaining notes are on the crystal's structure and ground state.", "The magnetic order is undecided, since the lowest states are too close to rank with confidence."]}, "run_times": {"this_property": ["r²SCAN single point with independent-particle optics (6 atoms, 1,152 k-points, 576-point k-mesh for the optics, 76 bands, k·p interpolation between the k-points, spin-polarised): 74 s on 4 vCPUs (Intel Xeon)."]}}